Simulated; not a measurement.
{"material": "amorphous Si₅₆H₄₄ at 1.948 g/cm³", "family": "covalent amorphous films", "design": {"base": "Si", "second": "H", "second_percent": 44, "third": null, "third_percent": 0, "fourth": null, "fourth_percent": 0, "packing": 94}, "nominal_atomic_percent": {"H": 44.0, "Si": 56.0}, "method": "One cell of this glass, which learned potentials quenched from the melt and DFT then relaxed. One cell's values scatter about the glass's. Springs hindered gas molecules from forming while it was hot, and where there is Si they also hinder any O from bonding to C or H. The density is an input. So fast a quench leaves far more dangling bonds than a real film has, and the composition may really crystallise or unmix. VASP then calculated the cells in r²SCAN+rVV10 at one k-point, without spin. A learned potential proposes how the ions follow a strain or a field, and directions in which it slides are pinned. That can leave one cell's modulus a fifth too high. The moduli are Voigt's averages, an upper bound. Neighbours are counted within 0.4 Å of the sum of their covalent radii but not across four-membered rings, and their means are over the atoms other than hydrogen. The mean bond length averages each kind of bond's median, and leaves out bonds to hydrogen. The formation energy is from the elements' crystals and molecules, with no correction. The electrons' responses are plain r²SCAN's. The spectrum is of independent electrons on a finer mesh, with the empty bands raised by HSE06's shift. The index is at 633 nm, from ε∞ in a finite field, with that spectrum's dispersion.", "check_against_measurements": {"summary": "Against measurements on deposited films, at their measured densities, this method's mean error, and its root-mean-square error in a change, were: Young's modulus 15% high and 31% (9 cases, and 4 with no value); index 31% high and 76% (10 cases, and 7 with no value); dielectric constant κ 4% low and 23% (13 cases, and 1 with no value). Over amorphous materials of all sorts, they were 1% high and 2% for 50 bond lengths, and 1% high and 13% for 53 coordination numbers. The index did no better than predicting no change. No formation energy or thermal conductivity was compared.", "properties": {"Young's modulus": {"bar": "missed, with an error in a change of 31%, against a bar of 22% and 143% for predicting no change", "least_change_taken_as_resolved": "37%"}, "dielectric constant κ": {"bar": "missed, with an error in a change of 23%, against a bar of 15% and 40% for predicting no change", "least_change_taken_as_resolved": "27%"}, "mean bond length": {"bar": "missed, with an error in a change of 2.7% among films, against a bar of 2% and 22% for predicting no change", "least_change_taken_as_resolved": "4%"}, "mean coordination number": {"bar": "missed, with an error in a change of 13% (15% among films), against a bar of 10% and 69% for predicting no change", "least_change_taken_as_resolved": "17%"}}, "failed": {"refractive index": "an error in a change of 76%, against a bar of 3.5% and 18% for predicting no change"}}, "atoms_in_the_cell": {"H": 64, "Si": 81}, "density_g_per_cm3": 1.948, "youngs_modulus_gpa": 63.946, "mean_coordination": 4.0, "mean_bond_length_angstrom": 2.321, "formation_energy_ev_per_atom": 0.174, "pressure_gpa": 3.88, "bulk_modulus_gpa": 49.212, "shear_modulus_gpa": 24.912, "failures": [], "structure_from_the_learned_potential": {"cubic_cell_side_angstrom": 12.587, "positions_angstrom": {"H": [[3.398, 4.448, 0.705], [4.793, 7.77, 11.886], [1.753, 5.381, 0.44], [5.62, 10.069, 11.707], [8.626, 8.31, 5.436], [3.481, 11.583, 6.81], [2.266, 0.436, 0.761], [3.31, 7.113, 1.07], [1.095, 9.57, 12.245], [1.041, 1.71, 11.641], [2.58, 0.62, 3.535], [5.12, 5.837, 1.117], [9.587, 0.151, 6.984], [2.642, 10.987, 3.268], [5.668, 10.915, 5.959], [7.159, 0.02, 1.971], [5.483, 0.983, 5.835], [5.492, 1.822, 10.959], [4.781, 8.598, 9.449], [1.903, 12.143, 5.476], [7.39, 1.19, 10.613], [7.525, 12.027, 9.099], [4.503, 6.85, 9.488], [0.368, 7.928, 1.285], [4.101, 0.813, 2.427], [6.181, 3.065, 9.322], [11.996, 8.969, 10.28], [6.191, 6.017, 11.431], [8.241, 11.389, 5.648], [12.403, 0.015, 3.923], [9.227, 11.97, 0.66], [2.857, 0.394, 11.283], [8.148, 10.38, 7.458], [7.053, 7.292, 0.17], [3.356, 4.421, 3.028], [8.171, 9.639, 4.076], [0.589, 11.596, 6.777], [4.085, 9.06, 2.447], [2.537, 6.398, 9.639], [7.234, 1.737, 3.735], [0.238, 3.977, 10.205], [6.885, 8.52, 6.635], [11.745, 5.177, 11.659], [4.065, 0.75, 9.25], [6.151, 9.381, 0.778], [9.843, 11.498, 9.063], [7.065, 8.224, 10.736], [8.496, 8.848, 1.173], [7.368, 10.525, 2.078], [2.146, 2.524, 3.105], [11.987, 7.556, 12.267], [9.947, 9.851, 1.135], [4.581, 11.933, 4.085], [5.513, 12.163, 7.797], [0.042, 11.51, 12.528], [2.575, 4.214, 10.047], [0.87, 6.131, 11.24], [1.24, 4.573, 8.226], [10.151, 9.01, 12.057], [8.382, 10.05, 12.002], [11.627, 11.136, 10.635], [11.398, 9.817, 6.821], [9.988, 8.216, 7.253], [11.63, 12.337, 8.337]], "Si": [[1.802, 10.811, 9.31], [0.914, 5.011, 1.596], [10.868, 7.159, 7.825], [0.972, 2.535, 5.729], [0.707, 4.844, 5.116], [10.385, 11.89, 10.384], [1.456, 5.612, 7.188], [3.686, 5.852, 6.524], [9.576, 12.062, 3.45], [8.284, 0.136, 6.275], [11.316, 8.808, 3.709], [0.771, 8.784, 9.711], [5.495, 10.846, 4.497], [6.846, 0.131, 11.488], [7.203, 9.317, 7.838], [12.548, 11.67, 1.419], [8.209, 7.102, 4.696], [6.777, 1.097, 1.025], [7.15, 5.974, 8.482], [7.118, 8.348, 1.2], [7.013, 4.787, 11.588], [10.751, 1.609, 10.509], [6.836, 0.187, 8.025], [3.611, 1.862, 8.373], [10.736, 2.459, 0.077], [3.069, 11.521, 11.104], [7.992, 2.075, 4.972], [8.591, 2.544, 1.068], [9.773, 6.158, 1.173], [8.616, 4.862, 9.925], [12.137, 10.027, 5.553], [8.029, 5.549, 6.411], [1.902, 7.078, 10.773], [3.835, 3.104, 0.291], [5.3, 11.13, 10.72], [12.399, 2.833, 9.363], [9.886, 6.842, 9.95], [7.594, 10.879, 3.497], [3.183, 10.309, 7.515], [11.04, 5.023, 4.569], [10.712, 10.486, 2.219], [4.195, 1.682, 6.135], [10.806, 3.193, 7.713], [5.287, 3.273, 11.171], [1.647, 6.282, 3.489], [7.906, 4.753, 1.131], [2.466, 9.951, 0.119], [4.683, 3.894, 5.628], [2.37, 0.858, 4.967], [10.53, 7.586, 12.04], [3.904, 3.899, 9.458], [3.109, 7.495, 4.913], [9.936, 1.585, 2.652], [10.101, 2.908, 4.452], [11.41, 1.759, 5.943], [1.357, 1.838, 7.977], [12.009, 1.334, 1.718], [3.401, 7.844, 12.372], [1.69, 8.998, 6.125], [4.713, 3.877, 3.347], [0.711, 8.294, 2.693], [1.75, 10.385, 2.257], [5.986, 5.441, 2.258], [5.147, 9.855, 8.737], [6.478, 7.454, 3.24], [4.889, 1.996, 2.002], [0.542, 7.669, 7.684], [6.873, 3.584, 6.282], [11.439, 4.714, 0.455], [4.675, 8.771, 3.784], [10.286, 5.223, 6.72], [1.135, 2.801, 2.076], [8.736, 11.479, 11.932], [10.131, 6.801, 3.404], [7.057, 2.44, 8.304], [4.851, 5.799, 8.518], [1.993, 1.772, 0.191], [9.153, 2.733, 9.225], [7.867, 7.915, 9.522], [11.39, 12.196, 4.959], [0.504, 12.278, 8.097]]}}, "structure_relaxed_by_dft": {"cubic_cell_side_angstrom": 12.587, "positions_angstrom": {"H": [[3.439, 4.492, 0.802], [4.793, 7.765, 11.941], [1.762, 5.315, 0.389], [5.628, 10.005, 11.672], [8.595, 8.252, 5.526], [3.448, 11.625, 6.817], [2.296, 0.487, 0.73], [3.234, 7.099, 1.091], [1.063, 9.567, 12.251], [1.11, 1.79, 11.59], [2.619, 0.663, 3.496], [5.116, 5.848, 1.123], [9.577, 0.592, 7.261], [2.633, 11.023, 3.271], [5.602, 10.894, 6.04], [7.165, 12.564, 1.956], [5.541, 1.029, 5.826], [5.53, 1.861, 11.064], [4.55, 8.59, 9.504], [1.927, 12.133, 5.433], [7.358, 1.145, 10.572], [7.545, 11.894, 9.068], [4.535, 6.785, 9.567], [0.37, 7.959, 1.266], [4.105, 0.799, 2.393], [6.165, 2.98, 9.345], [11.944, 8.968, 10.248], [6.233, 6.07, 11.415], [8.824, 11.431, 5.904], [12.507, 12.56, 3.878], [9.264, 12.044, 0.621], [2.872, 0.373, 11.263], [7.773, 10.254, 7.085], [7.019, 7.359, 0.138], [3.341, 4.335, 3.08], [8.228, 9.598, 4.228], [0.614, 11.655, 6.753], [4.11, 9.099, 2.467], [2.56, 6.425, 9.626], [7.225, 1.695, 3.765], [0.257, 3.999, 10.21], [6.551, 8.25, 6.606], [11.703, 5.231, 11.631], [4.079, 0.721, 9.257], [6.167, 9.461, 0.87], [9.89, 11.454, 9.036], [7.048, 8.276, 10.665], [8.515, 8.837, 1.24], [7.384, 10.497, 2.204], [2.094, 2.532, 3.091], [11.954, 7.581, 12.25], [9.958, 9.832, 1.066], [4.649, 11.955, 4.081], [5.536, 12.111, 7.734], [0.071, 11.538, 12.493], [2.588, 4.222, 10.049], [0.844, 6.161, 11.213], [1.297, 4.573, 8.237], [10.065, 8.996, 12.006], [8.389, 10.048, 12.089], [11.666, 11.124, 10.639], [11.359, 9.853, 6.831], [9.976, 8.225, 7.212], [11.636, 12.394, 8.305]], "Si": [[1.755, 10.832, 9.317], [0.905, 5.01, 1.556], [10.855, 7.169, 7.792], [1.006, 2.532, 5.689], [0.714, 4.852, 5.118], [10.414, 11.865, 10.366], [1.454, 5.62, 7.196], [3.691, 5.88, 6.546], [9.592, 12.048, 3.441], [8.446, 0.196, 6.37], [11.295, 8.818, 3.687], [0.729, 8.794, 9.697], [5.526, 10.859, 4.566], [6.847, 0.087, 11.473], [6.995, 9.161, 7.702], [12.531, 11.686, 1.385], [8.196, 7.067, 4.724], [6.788, 1.062, 1.014], [7.159, 5.954, 8.487], [7.119, 8.376, 1.21], [7.036, 4.822, 11.595], [10.769, 1.597, 10.477], [6.868, 0.1, 8.007], [3.642, 1.842, 8.377], [10.736, 2.464, 0.035], [3.069, 11.503, 11.099], [8.0, 2.058, 4.992], [8.593, 2.533, 1.039], [9.76, 6.155, 1.172], [8.623, 4.834, 9.921], [12.115, 10.02, 5.556], [8.044, 5.496, 6.424], [1.896, 7.1, 10.755], [3.861, 3.165, 0.32], [5.299, 11.082, 10.698], [12.418, 2.853, 9.362], [9.871, 6.83, 9.918], [7.652, 10.827, 3.623], [3.126, 10.345, 7.507], [11.058, 5.026, 4.545], [10.693, 10.481, 2.162], [4.221, 1.669, 6.137], [10.835, 3.187, 7.697], [5.309, 3.317, 11.2], [1.62, 6.308, 3.476], [7.894, 4.745, 1.151], [2.441, 9.949, 0.124], [4.683, 3.901, 5.666], [2.411, 0.85, 4.939], [10.49, 7.582, 12.022], [3.917, 3.872, 9.471], [3.132, 7.498, 4.897], [9.897, 1.582, 2.674], [10.072, 2.934, 4.449], [11.428, 1.778, 5.897], [1.386, 1.891, 7.961], [11.943, 1.333, 1.711], [3.382, 7.844, 12.395], [1.672, 9.013, 6.106], [4.729, 3.849, 3.38], [0.698, 8.324, 2.679], [1.735, 10.423, 2.26], [5.968, 5.439, 2.272], [5.034, 9.787, 8.748], [6.486, 7.451, 3.249], [4.906, 1.986, 2.0], [0.53, 7.68, 7.67], [6.867, 3.539, 6.333], [11.428, 4.725, 0.427], [4.706, 8.792, 3.803], [10.314, 5.215, 6.705], [1.079, 2.797, 2.06], [8.762, 11.47, 11.924], [10.116, 6.81, 3.408], [7.06, 2.366, 8.339], [4.865, 5.775, 8.541], [2.021, 1.839, 0.183], [9.173, 2.713, 9.196], [7.856, 7.95, 9.456], [11.457, 12.2, 4.896], [0.511, 12.327, 8.074]]}}, "run_times": ["melt and quenches on learned NEPs in LAMMPS, and an anneal on PET-MAD-S 1.6, 6 runs (145 to 146 atoms): 4,801 to 4,874 s each on 4 vCPUs (Intel Xeon).", "r²SCAN+rVV10 relaxation in VASP, 6 runs (145 to 146 atoms): 405 to 1,165 s each on 16 vCPUs (AMD EPYC).", "r²SCAN response to a field in VASP, 2 runs (145 atoms): 696 to 1,227 s each on 16 vCPUs (AMD EPYC).", "r²SCAN+rVV10 force constants in VASP, 2 runs (145 atoms): 486 to 508 s each on 16 vCPUs (AMD EPYC, Intel Xeon).", "r²SCAN+rVV10 elastic constants in VASP, 6 runs (145 to 146 atoms): 498 to 914 s each on 16 vCPUs (AMD EPYC, Intel Xeon).", "HSE06 levels in VASP, 4 runs (145 to 146 atoms): 64 to 90 s each on 16 vCPUs (AMD EPYC, Intel Xeon).", "r²SCAN optical spectrum in VASP, 4 runs (145 to 146 atoms): 202 to 417 s each on 16 vCPUs (AMD EPYC, Intel Xeon).", "r²SCAN response to a field in VASP, with no result, 2 runs: 47 to 49 s each on 16 vCPUs (AMD EPYC)."]}